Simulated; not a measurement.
{"formula": "AgSnO(AsO4)", "space_group": "C2/c", "property": "point defect", "of": {"defect": "As on Sn's site"}, "method": {"name": "HSE06 supercell at one k-point, with the atoms held where r²SCAN left them after a search in PBEsol, and corrected for its size", "program": "VASP 6.6.1, with our DFT code for the band gap and the permittivities, and pydefect 0.10.1 for the correction"}, "notes": ["Charges from +1 to −1 were calculated, in a supercell of 80 atoms whose images lie 10.4 Å apart. There, at one mean-value k-point, away from Γ, VASP relaxed eleven defect structures with PBEsol, and then, with r²SCAN, the best at each charge that the defect held. A relaxation stops, often at its first step in the second functional, once it is predicted to gain under 4 meV more in the first or 8 meV in the second, and that gain is counted. One that runs out of steps may have up to 50 meV left. The size correction (after Kumagai and Oba) uses a static permittivity of 9.2 to 11.6 by axis.", "Only the nearest neighbours are listed, so longer bonds may be left out.", "The remaining notes are on the crystal's structure and ground state.", "r²SCAN puts Cu's and Ag's filled d levels too high, so such a compound's gap is typically 0.8 to 1.5 eV too narrow, and can close."], "caution": "Some of these results are doubtful; see the notes after them.", "structure": {"cell": {"a": 6.998, "b": 9.05, "c": 7.32, "beta": 114.95}, "sites": [["Ag", "4e", 0, 0.3321, 0.25], ["Sn", "4a", 0, 0, 0], ["As", "4e", 0, 0.6819, 0.25], ["O", "4e", 0, 0.0788, 0.25], ["O", "8f", 0.1032, 0.2114, 0.6235], ["O", "8f", 0.1838, 0.4315, 0.9159]], "relaxed_in": "r²SCAN", "starting_structure": "a calculated one from the Alexandria database"}, "values": {"host_band_gap_eV": 2.3, "stable_charges": [1, -1], "transition_levels": [{"charges": "+1/-1", "above_valence_band_eV": 1.98, "below_conduction_band_eV": 0.31}]}, "ground_state": {"method": "r²SCAN", "program": "our DFT code", "energy_above_hull_meV_per_atom": 2, "magnetic_order": "none"}, "notes_on_the_results": {"notes": ["VASP then ran HSE06 on three of the defect's structures and on the perfect cell, with the atoms held. Those are the states that were stable in r²SCAN or might become so, and the hybrid hasn't tested any other charge. The valence-band top is the perfect cell's highest level, moved by r²SCAN's step from its k-point to the true top, and the gap of 2.3 eV is HSE06's by our DFT code. These values leave out spin–orbit coupling, which narrows the ground state's gap by 0.05 eV.", "As the Fermi level rises through the gap, the defect's charge goes from +1 to −1. (+1/−1) lies 1.98 eV above the valence-band top and 0.31 eV below the conduction-band bottom. It takes more than one electron at once (negative U), and there the charge 0 lies 0.12 eV higher.", "Counting from the valence-band top, the study from r²SCAN's energies, in the same gap, has (+1/−1) at 1.91 eV.", "At a charge of +1, it has 6 O at 1.76 to 1.95 Å, where Sn had 6 O at 1.96 to 2.12 Å. At a charge of −1, it has 6 O at 1.95 to 2.23 Å, where Sn had 6 O at 1.96 to 2.12 Å.", "Not every starting structure settled in the search for a distortion that traps an electron at a charge of +1, so a lower state at a charge of 0 may have been missed."], "on_the_method": {"known_error": "This sort of defect wasn't checked systematically, but donors' levels deeper than 0.1 eV were 0.3 eV from measured ones on average, and anion vacancies' 0.5 eV."}}, "run_times": {"this_property": ["Our DFT code, r²SCAN single point (16 atoms, 45 k-points): 6 s on 4 vCPUs (AMD EPYC).", "Our DFT code, HSE06 single point with band energies (16 atoms, 84 k-points, bands at 2 k-points): 1.9 min on 16 vCPUs (AMD EPYC).", "Our DFT code, r²SCAN single point with band energies (16 atoms, 100 k-points, bands at 4 k-points): 13 s on 4 vCPUs (AMD EPYC).", "Our DFT code, r²SCAN DFPT Γ-point phonons, permittivity and Born charges with their ground state (16 atoms, 120 k-points, further k-points of its own for the field's response): 1.8 min on 16 vCPUs (AMD EPYC).", "pydefect, finite-size charge corrections, 12 runs: 2 to 3 s each on 4 vCPUs (AMD EPYC), summing to 25 s.", "Its runs, timed or not, include those on the perfect crystal, and the semilocal search for the defect's structures."]}}